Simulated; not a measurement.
{"formula": "HgInAlTe4", "space_group": "I-4", "property": "spin–orbit splittings at the band edges", "method": {"name": "r²SCAN with spin–orbit coupling", "program": "dft", "known_error": "In our tests on 11 semiconductors with no atom heavier than tellurium, r²SCAN's split-off energies were typically 5% under the measured ones (in Carrier and Wei, arXiv:cond-mat/0403409), while its gaps are usually too narrow, and its spin splittings have had only one test against measurement (Sakano et al., arXiv:1205.3005)."}, "notes": ["The bands, and so the gap, were made self-consistent with spin–orbit coupling, with no atom moved.", "The remaining notes are on the crystal's structure and ground state.", "The gap in r²SCAN+rVV10 is typically 20 to 30% too narrow, by our tests.", "With spin–orbit coupling a gap in r²SCAN+rVV10 is usually too narrow, so it needn't be nearer the real one than the gap without."], "structure": {"cell": {"a": 6.186, "c": 12.236}, "sites": [["Hg", "2a", 0, 0, 0], ["In", "2c", 0, 0.5, 0.25], ["Al", "2b", 0, 0, 0.5], ["Te", "8g", 0.2089, 0.2609, 0.6329]], "relaxed_in": "r²SCAN+rVV10", "starting_structure": "a calculated one, made by putting other elements into a structure from the Materials Project or the Crystallography Open Database and relaxing it with the learned potential PET-OMat"}, "values": {"r²SCAN_gap_without_the_coupling_eV": 1.45, "r²SCAN_gap_with_the_coupling_eV": 1.19, "valence_top_at": "Γ", "conduction_bottom_at": "Γ", "valence_split_off_energy_eV": 0.79, "valence_spin_splitting_meV": 0, "valence_spin_splitting_coefficient_α_eV_Å": 0.14, "conduction_spin_splitting_meV": 0, "conduction_spin_splitting_coefficient_α_eV_Å": 0.26}, "ground_state": {"method": "r²SCAN+rVV10", "program": "dft", "energy_above_hull_meV_per_atom": 0, "magnetic_order": "none"}, "notes_on_the_results": {"notes": ["Without the coupling, the valence edge at Γ has three levels within 32 meV. With it, the second pair of levels there lies 27 meV lower than the first, and the third 808 meV lower. That fits one threefold level which the crystal field has split, with a split-off energy of 794 meV, though the levels' orbitals weren't examined.", "Without the coupling, the conduction edge isn't a threefold level that lies clear of the other bands, so it gets no split-off energy.", "Spins at the valence edge: the band's two branches lie within 1 meV of each other. Near Γ they part by 2αk, with a linear coefficient α of 0.14 eV Å across [0 0 1] and next to nothing along it. The two branches carry next to no spin.", "Spins at the conduction edge: the band's two branches lie within 1 meV of each other. Near Γ they part by 2αk, with a linear coefficient α of 0.26 eV Å across [0 0 1] and next to nothing along it. The spins turn the opposite way to k as k goes round the point, in Dresselhaus's pattern. Their component along any one axis makes up at most 50% of their squared length, with each direction of k weighted by its splitting squared. Rashba's pattern makes up 0% of the spins' squared length, with the same weights."]}, "run_times": {"this_property": ["r²SCAN single point, 2 runs (7 atoms): 13 s (36 k-points) and 16 s (200 k-points) on 4 vCPUs (Intel Xeon).", "r²SCAN single point with band energies, 2 runs (7 atoms, 36 k-points): 14 s (bands at 24 k-points) and 27 s (bands at 62 k-points) on 4 vCPUs (Intel Xeon).", "r²SCAN+SOC single point with band energies (7 atoms, 36 k-points, with a search for the band edges over many further k-points): 26 s on 16 vCPUs (Intel Xeon).", "Together these used 12 vCPU-minutes."]}}